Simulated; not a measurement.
{"film": "amorphous Ga–Zn oxide (Ga:Zn = 1:1)", "defect": "one H in an oxygen vacancy", "method": "Plane-wave PAW DFT in VASP 6.6.1, with the potentials In_d, Ga_d_GW, Zn, O and H, at 450 eV, in a periodic amorphous cell of about 72 metal atoms, made self-consistent at the one k-point (¼, ¼, ¼). Each run begins with a rough one in PBEsol, which in a charged cell gives a BRMIX warning, as it starts from neutral atoms. Every run is a single point at a structure that r²SCAN relaxed in our DFT code, in a cell that a learned potential had quenched. A defect's structure is a minimum from a search about one site. It needn't be the lowest there, nor its charge the stable one. The cell has one defect for about 100 O, and a uniform background cancels any charge. Its O are matched to the perfect film's by the least movement, which also names any vacant site, and a distance from the defect is from the nearest of that site and its H. r²SCAN and LAK are meta-GGAs, and HSE06 is a screened hybrid. A shift is a core electron's binding energy, as XPS sees it, less its element's mean in the perfect cell. An initial-state shift has no hole, and is that of the depth of r²SCAN's 1s level, for the metals too. A shift with the hole comes from the cost in total energy of taking an electron from one atom's O 1s, In 3d, Ga 2p or Zn 2p shell and out of the cell, while the valence electrons relax, without spin, and the atoms and the other core electrons are held. That cost less the 1s level's depth is set against its mean over eight O, or two atoms of that metal, drawn at random from the perfect cell, and the difference is added to the initial-state shift. A defect's cell is aligned with the perfect one on the levels of the half of the atoms that lie furthest from the defect. The atoms described are any hydroxyl's O, the nearest metal to any H on metal and, where electrons are trapped, the nearby metal or pair of metals whose spheres gain most s electrons in r²SCAN. Beside an H, those must also match the metals that hold the electrons in our DFT code. If that leaves no O or no metal, the most changed one is added, which is that within 4 Å whose 1s level the defect moves most, up or down. In, Ga and Zn count as bonded to O within 2.65, 2.35 and 2.5 Å, and to H within 2.45, 2.2 and 2.25, and H to O within 1.3.", "film's_making": "The film is modelled by 8 cubic, periodic and stoichiometric cells of 162 atoms, with no surface and no hydrogen of their own. A learned potential cooled each from a melt, at 10 K/ps from 1,900 to 700 K, at no pressure. r²SCAN relaxed the cells to zero pressure, though a cube keeps a shear stress of about 1 GPa, and aged them: it put a vacancy (neutral, and +2) or a proton at each O, or a hydride beside each metal atom, relaxed, undid that and relaxed again, and kept any form that was over 0.04 eV lower with no O–O or metal–metal bond. A wider search can still find lower ones. A sputtered or ALD film isn't made so, and its structure may differ.", "known_errors": "An initial-state shift can have the wrong sign beside a defect: in our first 450 or so defects, r²SCAN's hole added 0.4 to 1.0 eV at a hydroxyl, and took 0.3 to 1.0 eV from a metal with trapped electrons, 0.2 ± 0.1 from a hydride's metal and 0.1 ± 0.2 from an O beside a vacancy. Beside a charged defect that was alone, with no free carriers, the shifts would be roughly 0.2 eV higher for each positive charge and lower for each negative one, which can be 100% of them, and that isn't added. The few drawn atoms leave the zero of the shifts with a hole unsure by about 0.04 eV, or 8% of a shift of 0.5 eV. In five defects' cells, a cutoff of 600 eV or four k-points moved r²SCAN's shifts by at most 0.01 eV, or 2% of their mean size. Between gases, such shifts were within about 5% of those of PySCF with all electrons, though each metal had only two or three gases. No larger cell was tried, and no second code has repeated a film.", "lab_check": "Against hydroxyls' measured O 1s shifts in eight crystalline hydroxides and oxyhydroxides, r²SCAN's were 14% (0.16 eV) off on average, mostly too small, which passes our bar of 25%. LAK's and HSE06's were 12% off. In amorphous InGaZnO₄, ZnGa₂O₄ and ZnAl₂O₄, seven separations of O 1s from a metal's line, less the same in that metal's own oxide, were 92% (0.23 eV) off in r²SCAN, which misses that bar, though the sources themselves scatter by 0.1 to 0.3 eV. The shifts of metal–metal bonds in GaSe and InSe had the right sign and were 33% too small, but are too few for a test. No shift at a vacancy or a hydride was checked.", "series": "XPS shifts: single H atoms in oxygen vacancies in amorphous Ga–Zn oxide (Ga:Zn = 1:1)", "cell": {"name": "cell 6, site 135", "atoms_with_no_defect": "Ga36 Zn36 O90", "side_Å": 12.66, "film's_density_g/cm³": 5.17}, "charge": "−1", "hydrogen_is": "H on metal", "metals_about_the_vacant_site_in_the_perfect_film": "GaZn3", "atoms_within_4_Å_of_the_defect_or_described_below,_by_their_numbers_in_this_cell,_xyz_in_Å": "the vacant site: 1.30 -0.52 -0.68; H 161: 0.00 0.00 0.00; Zn 46: -0.23 0.69 -1.39; Zn 68: 2.37 -0.76 -1.92; Ga 24: 1.63 0.31 0.80; Zn 38: 1.68 -2.17 -0.12; O 113: 0.49 1.57 1.64; Zn 43: -1.30 1.87 0.88; O 116: 1.18 -1.37 1.73; O 144: 0.59 -0.06 -3.05; O 118: 2.58 1.64 -0.30; O 127: -2.04 1.39 -0.89; O 83: -2.10 -1.78 -0.28; O 91: 0.27 2.45 -2.13; Zn 70: -3.23 -0.17 -0.78; O 148: 3.34 0.35 1.82; O 134: 4.00 -0.08 -2.68; O 97: 0.67 -3.84 -0.26; O 72: 3.59 -2.94 0.25; O 95: 2.94 -2.86 -2.64; O 92: -2.48 1.40 2.32; O 122: -0.57 -2.86 -2.88; Zn 52: 1.85 3.14 -1.26; Ga 11: 0.66 1.65 -3.74; Ga 29: -2.13 -2.40 -2.08; Ga 0: 4.29 1.60 0.45; Ga 22: -2.17 -3.02 1.06; Zn 63: 0.00 -1.53 -4.18; Zn 69: 4.62 -1.48 1.24; O 143: 5.17 -0.02 0.06", "about_this_form": ["A wider search in r²SCAN has since found a lower form at this site and charge.", "In r²SCAN this form's highest filled level lies over the conduction edge or within 0.3 eV of it, so in a larger cell the band may take its electrons.", "Its H is bonded as at charge +1, and metals nearby trap the two further electrons. Except in Ga-rich films with no In, such forms nearly always lie over their site's form at +1 in HSE06, even with the Fermi level at the conduction edge."], "atoms": [{"line": "O 1s of atom 95", "is": "the most changed O within 4 Å", "neighbours_(and_how_many_O_each_metal_has)": "Ga at 1.80 Å (4 O), Ga at 1.84 Å (4 O), Zn at 2.30 Å (3 O)", "from_the_defect_Å": 3.47, "in_the_perfect_film": "Ga at 1.83 Å (4 O), Ga at 1.87 Å (4 O), Zn at 2.07 Å (4 O)", "moved_from_there_Å": 0.18, "initial-state_shift_in_r²SCAN_eV": -0.22, "of_which_the_change_from_the_perfect_film_eV": -0.56, "shift_with_the_hole_eV": {"r²SCAN": -0.38, "LAK": -0.38, "HSE06": -0.39}}, {"line": "Zn 2p of atom 46", "is": "the nearest metal to an H on metal", "neighbours": "O at 1.97, 2.00 and 2.00 Å; H at 1.57 Å; nearest metal Ga at 2.70 Å", "from_the_defect_Å": 1.57, "in_the_perfect_film": "O at 1.93, 1.95, 2.01 and 2.03 Å; nearest metal Ga at 2.74 Å", "moved_from_there_Å": 0.19, "initial-state_shift_in_r²SCAN_eV": 0.44, "of_which_the_change_from_the_perfect_film_eV": 0.14, "shift_with_the_hole_eV": {"r²SCAN": -0.11, "LAK": -0.18, "HSE06": -0.2}}, {"line": "Zn 2p of atom 68", "is": "a metal with a share of the trapped electrons", "neighbours": "O at 1.92, 2.22 and 2.30 Å; nearest metal Zn at 2.39 Å", "from_the_defect_Å": 1.66, "in_the_perfect_film": "O at 1.89, 1.98, 2.04 and 2.07 Å; nearest metal Zn at 2.91 Å", "moved_from_there_Å": 0.45, "s_electrons_gained_in_r²SCAN": 0.13, "initial-state_shift_in_r²SCAN_eV": 0.3, "of_which_the_change_from_the_perfect_film_eV": 0.17, "shift_with_the_hole_eV": {"r²SCAN": -0.49, "LAK": -0.51, "HSE06": -0.62}}, {"line": "Zn 2p of atom 38", "is": "a metal with a share of the trapped electrons", "neighbours": "O at 1.96, 2.08 and 2.09 Å; nearest metal Zn at 2.39 Å", "from_the_defect_Å": 1.78, "in_the_perfect_film": "O at 1.90, 1.95, 1.98 and 2.05 Å; nearest metal Ga at 2.83 Å", "moved_from_there_Å": 0.39, "s_electrons_gained_in_r²SCAN": 0.09, "initial-state_shift_in_r²SCAN_eV": 0.15, "of_which_the_change_from_the_perfect_film_eV": 0.17, "shift_with_the_hole_eV": {"r²SCAN": -0.67, "LAK": -0.72, "HSE06": -0.81}}], "other_atoms_within_4_Å": {"columns": "the atom (and its neighbours), its distance from the defect in Å, its initial-state shift in r²SCAN, and the change in that from the perfect film, in eV", "rows": ["Ga 24 (4 O and 1 H, was 5 O) 1.73 -0.10 0.19", "O 113 (Ga2Zn) 2.32 -0.36 -0.34", "Zn 43 (4 O) 2.44 -0.26 -0.04", "O 116 (Ga2Zn) 2.50 -0.48 0.03", "O 144 (GaZn3) 2.52 0.09 0.00", "O 118 (Ga2Zn) 2.53 -0.55 0.18", "O 127 (Zn4) 2.62 -0.02 -0.45", "O 83 (Ga2Zn) 2.76 0.05 -0.13", "O 91 (GaZn2) 3.26 -0.73 -0.03", "Zn 70 (4 O) 3.33 -0.05 -0.12", "O 148 (Ga3Zn) 3.33 -0.33 -0.18", "O 134 (GaZn2) 3.40 -0.66 -0.17", "O 97 (GaZn2) 3.40 -0.32 -0.25", "O 72 (GaZn3) 3.46 -0.27 -0.34", "O 92 (GaZn2) 3.68 -0.53 0.00", "O 122 (GaZn2) 3.72 -0.21 -0.11", "Zn 52 (4 O) 3.75 -0.35 0.07", "Ga 11 (4 O) 3.81 -0.27 0.01", "Ga 29 (4 O) 3.83 -0.09 -0.06", "Ga 0 (5 O) 3.83 -0.30 0.04", "Ga 22 (4 O) 3.86 0.19 -0.04", "Zn 63 (4 O) 3.87 -0.01 -0.02", "Zn 69 (5 O) 3.96 -0.28 -0.05", "O 143 (Ga2Zn) 3.98 -0.61 -0.09"]}, "initial-state_shifts_in_r²SCAN_of_the_cell's_89_O": {"mean_change_from_the_perfect_film_of_the_15_within_4_Å_eV": -0.16, "greatest_eV": {"here": 1.03, "at_the_same_sites_in_the_perfect_film": 1.06}, "number_over_+0.8_eV": {"here": 1, "at_the_same_sites_in_the_perfect_film": 1}}, "rough_addition_to_the_shifts_beside_the_defect_if_it_were_alone,_with_no_background_or_free_carriers,_as_a_point_charge_in_the_film's_calculated_static_permittivity_eV": -0.25, "mean_seconds_for_one_hole_on_16_vCPUs,_with_the_last_two_starting_from_r²SCAN's_orbitals": {"the start in PBEsol": 218, "r²SCAN": 281, "LAK": 290, "HSE06": 2376}, "run_times": ["r²SCAN ground state, with core levels and field gradients, in VASP, 2 runs (162 atoms): 517 to 529 s each on 16 vCPUs (AMD EPYC, Intel Xeon).", "single points with a core hole in r²SCAN, then LAK, then HSE06, in VASP, 4 runs (162 atoms): 2,075 to 4,198 s each on 16 vCPUs (AMD EPYC, Intel Xeon).", "LAK ground state, with core levels and field gradients, in VASP (162 atoms): 599 s on 16 vCPUs (AMD EPYC).", "HSE06 ground state, with core levels and field gradients, in VASP (162 atoms): 2,954 s on 16 vCPUs (AMD EPYC)."]}